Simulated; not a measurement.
{"formula": "Sc5MgAl3", "space_group": "P6_3/mcm", "property": "relaxed structure and formation energy", "method": {"name": "r²SCAN", "program": "dft", "known_error": "On alloys and other crystals with few anions or none in our tests, it missed measured formation enthalpies by 0.05 eV per atom and volumes by 1.5% on average. Its competing phases and elements may have used any of our builds. Put on one zero, their energies agreed within 0.13 meV per atom in nine of ten, but about one magnetic run in fifty ended in another state."}, "notes": ["A learned potential took the relaxation's first steps, and DFT finished it. No distortion of lower symmetry was looked for, except any that an order of spins or orbitals brings, so the crystal may be unstable against one.", "The hull is built from a list of measured and predicted phases of these elements, in the same method. Most of those were relaxed by a learned potential and then loosely by DFT, which in a few left the potential's cell as it was.", "In our tests the cohesive energies of 22 transition metals missed by 0.4 eV per atom on average, and a compound carries its elements' errors in proportion.", "The states at the Fermi level are averaged over about 0.1 eV.", "A label such as Sc1 counts that element's sites, in the structure's order.", "The formation energy is relative to hcp Sc (ferromagnetic in r²SCAN, unlike the real metal; the moments lower that metal by about 40 meV per Sc atom), hcp Mg and fcc Al.", "Our list of phases has no other structure of this formula, so none was compared."], "caution": "Some of these results are doubtful; see the notes after them.", "structure": {"cell": {"a": 8.474, "c": 6.066}, "sites": [["Sc", "4d", "1/3", "2/3", 0], ["Sc", "6g", 0.3166, 0, 0.25], ["Mg", "2b", 0, 0, 0], ["Al", "6g", 0.6508, 0, 0.25]], "relaxed_in": "r²SCAN", "before_relaxation": {"source": "a calculated one from the Alexandria database", "space_group": "P6_3/mcm", "cell": {"a": 8.483, "c": 6.055}, "sites": [["Sc", "4d", "1/3", "2/3", 0], ["Sc", "6g", 0.3183, 0, 0.25], ["Mg", "2b", 0, 0, 0], ["Al", "6g", 0.6518, 0, 0.25]]}}, "values": {"formation_energy_eV_per_atom": -0.358, "energy_above_hull_meV_per_atom": 13, "cohesive_energy_eV_per_atom": 3.98, "band_gap_eV": 0.0, "states_at_fermi_level_per_eV_per_atom": 0.71, "unenhanced_sommerfeld_coefficient_mJ_per_K2_per_mol_of_atoms": 1.67, "density_g_per_cm3": 2.91, "volume_Å3_per_atom": 20.96, "magnetic_order": "ferromagnetic", "kind_of_order_is_decided_in_this_method": false, "net_moment_μB_per_formula_unit": 1.23, "dimensions_of_bonding": 3, "is_polar": false, "nearest_neighbours_Å": {"Sc–Al": 2.83, "Mg–Mg": 3.03, "Sc–Sc": 3.03}, "neighbours": {"Sc1": "8 Sc (2 at 3.03 and 6 at 3.27 Å) and 6 Al at 3.15 Å", "Sc2": "5 Al (3 at 2.83 and 2 at 3.05 Å), 2 Mg at 3.08 Å and 4 Sc at 3.27 Å", "Mg": "2 Mg at 3.03 Å, 6 Sc at 3.08 Å and 6 Al at 3.33 Å", "Al": "9 Sc (3 at 2.83, 2 at 3.05 and 4 at 3.15 Å) and 2 Mg at 3.33 Å"}, "shortest_distances_of_other_pairs_Å": {"Al–Al": 3.97}, "lowest_mixture_of_other_formulas": [{"formula": "Sc3MgAl2", "space_group": "P-3m1", "share_of_atoms": 0.667, "formation_energy_eV_per_atom": -0.37, "structure_is_from": "our own calculations"}, {"formula": "Sc2Al", "space_group": "P6_3/mmc", "share_of_atoms": 0.333, "formation_energy_eV_per_atom": -0.376, "structure_is_from": "the Materials Project"}], "energy_above_that_mixture_meV_per_atom": 13}, "notes_on_the_results": {"notes": ["The relaxed crystal is itself among the listed phases, one from Alexandria.", "The magnetic order is undecided, since the lowest states are too close to rank with confidence. DFT often gives a metal weak moments that the real one lacks, so this one's may not be real."]}, "run_times": {"relaxation_and_ground_state": ["The learned potential PET-MAD, first guess at the structure, which DFT may not use (18 atoms): 12 s on 4 vCPUs (AMD EPYC).", "r²SCAN single point, 2 runs (18 atoms): 15 s (175 k-points, light settings) and 28 s (36 k-points, spin-polarised) on 4 vCPUs (AMD EPYC).", "r²SCAN single point, 18 runs (spin-polarised): from 9 s (18 atoms, 175 k-points, light settings) to 2.5 min (36 atoms, 144 k-points, light settings) on 16 vCPUs (AMD EPYC), summing to 17 min.", "r²SCAN relaxation, 4 runs (spin-polarised): from 17 s (18 atoms, 150 k-points, 5 steps) to 84 s (36 atoms, 75 k-points, 5 steps) on 16 vCPUs (AMD EPYC), summing to 4.3 min.", "r²SCAN single point with band energies (18 atoms, 288 k-points, bands at 78 k-points, spin-polarised): 27 s on 16 vCPUs (AMD EPYC).", "Together these used 6.0 vCPU-hours."]}}